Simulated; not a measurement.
{"formula": "CoFeCr4S8", "space_group": "F-43m", "property": "orbital make-up of the electronic states", "method": {"name": "r²SCAN, with Löwdin's projections of the states", "program": "our DFT code", "known_error": "In our tests on 61 crystals, our DFT code and VASP agreed within 0.05 eV on a centre and 1 point on a share nine times in ten, but another choice of orbitals often changes a share by 10 to 60% of itself, and typically moves a centre by 0.1 eV, or by 0.3 for an early metal's d and 0.7 for a metal's p."}, "notes": ["Our DFT code projects the states on free atoms' orbitals, made orthogonal by Löwdin's method, and our own script averages over energy, so counts and shares are approximate.", "A shell's centre is the mean energy of the middle 80% of its filled states, over all its element's atoms, and its marks are the means around their 10% and 90% points. Its count includes its share of the bonds, so a formally empty shell has one too.", "Energies are from the valence-band top, and states are counted down to −12 eV, or −17 for Cr 3d and S 3p. A shell may have gaps between its marks, so its centre is a mean and needn't be a level. Weight in a distant band can pull a mark far out, and the centre too.", "The shares of the highest filled and the lowest empty state are means over any states that are degenerate with them. Those within 0.3 eV can differ, since a flatter band nearby can outweigh that state.", "The rest of the states lies in shells that aren't named, such as most elements' outer s, or in no orbital, as between the atoms. Most metals' empty p shells aren't projected on, so their neighbours' counts and shares take in part of that weight.", "The remaining notes are on the crystal's structure and ground state.", "r²SCAN's large moments can open a gap in a chalcogenide or pnictide of Fe, Co or Ni that is really a metal, as FeSe is, though a real gap may also be over twice as wide.", "r²SCAN can choose the wrong magnetic order, or give one to a crystal that really has none."], "values": {"filled_shells": {"Co 3d": {"electrons_per_atom": 7.4, "centre_eV": -3.05, "lower_mark_eV": -5.2, "upper_mark_eV": -1.2}, "Fe 3d": {"electrons_per_atom": 6.3, "centre_eV": -3.32, "lower_mark_eV": -5.3, "upper_mark_eV": -0.7}, "Cr 3d": {"electrons_per_atom": 4.7, "centre_eV": -2.77, "lower_mark_eV": -6.1, "upper_mark_eV": -1.4}, "S 3p": {"electrons_per_atom": 4.8, "centre_eV": -3.82, "lower_mark_eV": -5.8, "upper_mark_eV": -1.7}}, "shares_within_0.3_eV_of_the_valence_band_top_percent": {"Fe 3d": 65, "S 3p": 14, "Cr 3d": 12, "Co 3d": 5, "the rest": 4}, "shares_within_0.3_eV_of_the_conduction_band_bottom_percent": {"Co 3d": 28, "Fe 3d": 27, "Cr 3d": 24, "S 3p": 10, "the rest": 11}, "shares_of_the_highest_filled_state_percent": {"Fe 3d": 54, "S 3p": 24, "Cr 3d": 12, "Co 3d": 7, "the rest": 4}, "shares_of_the_lowest_empty_state_percent": {"Fe 3d": 47, "Co 3d": 21, "Cr 3d": 20, "S 3p": 4, "the rest": 9}, "other_spins_edge_below_the_valence_band_top_eV": 0.43, "other_spins_edge_above_the_conduction_band_bottom_eV": 0.36, "top_and_bottom_have_opposite_spins": false}, "structure": {"cell": {"a": 9.939}, "sites": [["Co", "4a", 0, 0, 0], ["Fe", "4c", 0.25, 0.25, 0.25], ["Cr", "16e", 0.6251, 0.6251, 0.6251], ["S", "16e", 0.3839, 0.3839, 0.3839], ["S", "16e", 0.8669, 0.8669, 0.8669]], "relaxed_in": "r²SCAN", "starting_structure": "a calculated one from the Alexandria database"}, "ground_state": {"method": "r²SCAN", "program": "our DFT code", "energy_above_hull_meV_per_atom": null, "magnetic_order": "ferrimagnetic"}, "notes_on_the_results": {"notes": ["The remaining notes are on the crystal's structure and ground state.", "The d electrons can settle in several states here, and a plain start needn't reach the lowest. So after a first relaxation and search of the magnetic orders, our DFT code searched for it, on coarse settings and with no symmetry imposed. The r²SCAN structure and order were then found again, starting from that search's orbitals, which may have less symmetry than the structure that is given. A lower state may still exist, as in a larger cell. The crystal isn't compared with competing phases, since their orbitals weren't searched in that way."]}, "run_times": {"this_property": ["Our DFT code, r²SCAN single point with density of states (14 atoms, 6×6×6 k-mesh, 11×11×11 k-mesh for the density of states, spin-polarised): 6.4 min on 4 vCPUs (Intel Xeon)."]}}